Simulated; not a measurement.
{"formula": "Sc2InAl", "space_group": "Cmmm", "property": "altermagnetism and spin splitting", "method": {"name": "r²SCAN", "program": "dft", "known_error": "Its classing of a given order agreed with a second analysis for all 137 antiferromagnets in our tests, so it is as sure as the calculated order and structure."}, "notes": ["The remaining notes are on the crystal's structure and ground state.", "r²SCAN can give a metal moments that are too large, or that the real one lacks, and can choose the wrong order."], "caution": "The crystal's structure or ground state is in some doubt; see the notes after the results.", "structure": {"cell": {"a": 6.21, "b": 8.56, "c": 3.136}, "sites": [["Sc", "4e", 0.25, 0.25, 0], ["In", "2c", 0.5, 0, 0.5], ["Al", "2d", 0, 0, 0.5]], "relaxed_in": "r²SCAN", "starting_structure": "a calculated one from the Alexandria database"}, "values": {"is_altermagnet": false, "largest_spin_moment_within_a_sphere_μB": 0.34, "best_other_order_less_best_altermagnet_meV_per_magnetic_atom": -35}, "ground_state": {"method": "r²SCAN", "program": "dft", "energy_above_hull_meV_per_atom": 22, "magnetic_order": "antiferromagnetic", "kind_of_order_is_decided_in_this_method": false}, "notes_on_the_results": {"notes": ["In the calculated order, spins are parallel out to 3.14 Å, and opposed in all of the Sc–Sc pairs at 4.28 Å and in none at 4.41 Å. The real crystal's pattern can be another.", "It isn't an altermagnet, since a translation takes one spin's atoms to the other's, which makes the two spins' bands the same at every k-point. Of the orders that were searched, the best altermagnet lies 35 meV per Sc higher. That compares the best order of each sort on the structure and k-points of the search's rougher runs, and so leaves out what each gains by relaxing.", "The remaining notes are on the crystal's structure and ground state.", "Another structure of this formula, one from Alexandria in space group P4/mmm, lies 13 meV per atom below the crystal.", "The magnetic order is undecided, since the lowest states are too close to rank with confidence."]}}